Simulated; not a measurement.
{"material": "amorphous Ca₀.₉Al₀.₁O₁.₀₅ on GaN", "family": "amorphous insulators on GaN and silicon carbide", "design": {"channel": "GaN", "host": "Ca", "guest": "Al", "share": 0.1, "nitrogen": 0}, "what": "one periodic stack of amorphous Ca₀.₉Al₀.₁O₁.₀₅ and GaN(0001), with two interfaces", "formula": "Al6Ca52Ga120H18N120O70", "method": "Quenched from the melt with the learned potential PET-MAD, and partly relaxed in r²SCAN with the channel's inner planes held. The barriers use this stack's line-up, HSE06 edges for the channel, and dielectric-dependent PBE0 edges for the vibrating glass. The channel is two mirrored halves, whose backs are capped with hydrogen and face each other across a gap.", "check_against_measurements": {"summary": "Barriers for holes were compared with 18 photoemission values from three groups, mostly of simple oxides on GaN. A change of insulator within one group's values was 0.63 eV off, against 1.03 eV for predicting no change, but among the metal oxides alone it was hardly better than predicting no change. Barriers for electrons failed the same check (1.6 eV off, no better than no change), and oxynitrides, the interface's own dipole and the other properties are unchecked.", "properties": {"barrier for holes": {"bar": "missed, with an error in a change of 0.63 eV, where 0.5 was allowed and predicting no change gives 1.03", "least_change_taken_as_resolved": "0.65 eV"}}, "failed": {"barrier for electrons": "an error in a change of 1.63 eV, against a bar of 0.50 and 1.60 for predicting no change"}}, "known_limit": "Against 12 measured cases on GaN and SiC, ten of this method's conduction edges were within about 0.8 eV, as often high as low. MgO's was about 3 eV too low, and that of an oxide of Al and Ti 1.5 eV too high. So a change in the barrier for electrons between insulators was no better than predicting none.", "caveats": ["By our own rule, a cell is partly crystallised if its cations' strongest Bragg peak is over half a perfect crystal's. Glassy ones have 0.15 to 0.4 of it, and some lie between.", "The hybrid's gaps of these glasses can miss those of real films by about 2 eV either way. Silica's is 9.9 eV against a measured 8.9 (Afanas'ev and Stesmans, 2000), and MgO's barriers on GaN are 2.3 eV for holes and 0.1 for electrons, against a measured 1.2 and 2.8 (Supardan and colleagues, 2019)."], "quench_ps": 13.8, "partly_crystallised": false, "strongest_bragg_peak_of_the_cations": 0.309, "barriers_ev": {"electrons": 1.622, "holes": 0.522}, "r2scan_gap_at_one_k_point_ev": 1.416, "largest_force_left_ev_angstrom": 0.056, "structure_from_learned_potential": {"lattice_angstrom": [[9.567, 5.524, 0.0], [-9.567, 5.524, 0.0], [0.0, 0.0, 54.767]], "sites_fractional": [["Ga", 0.0065, 0.5161, 0.5134], ["Ga", 0.1764, 0.839, 0.5155], ["Ga", 0.0095, 0.9934, 0.5142], ["Ga", 0.1388, 0.3131, 0.5119], ["Ga", 0.3388, 0.664, 0.5121], ["Ga", 0.3415, 0.1853, 0.5131], ["Ga", 0.4999, 0.4947, 0.5066], ["Ga", 0.6747, 0.839, 0.5095], ["Ga", 0.5041, 0.0017, 0.5126], ["Ga", 0.6837, 0.3276, 0.5141], ["Ga", 0.8197, 0.653, 0.5136], ["Ga", 0.8526, 0.176, 0.5117], ["N", 0.1789, 0.6756, 0.5011], ["N", 0.3389, 0.0116, 0.5023], ["N", 0.1665, 0.1644, 0.5005], ["N", 0.3247, 0.4866, 0.5024], ["N", 0.502, 0.8321, 0.5], ["N", 0.5159, 0.3361, 0.5003], ["N", 0.663, 0.6659, 0.4995], ["N", 0.8462, 0.0037, 0.5006], ["N", 0.6757, 0.1606, 0.5006], ["N", 0.8345, 0.4989, 0.5005], ["N", 0.9977, 0.8215, 0.5022], ["N", 0.0018, 0.3498, 0.4985], ["Ga", 0.1674, 0.668, 0.4655], ["Ga", 0.3333, 0.0008, 0.4659], ["Ga", 0.1663, 0.1656, 0.4649], ["Ga", 0.3303, 0.4984, 0.4647], ["Ga", 0.4997, 0.8336, 0.4646], ["Ga", 0.5023, 0.3313, 0.4644], ["Ga", 0.6684, 0.6677, 0.4638], ["Ga", 0.8363, 0.0016, 0.4649], ["Ga", 0.6679, 0.1659, 0.4651], ["Ga", 0.8335, 0.4995, 0.4653], ["Ga", 1.0, 0.8314, 0.4661], ["Ga", 0.9998, 0.3359, 0.4639], ["N", 0.0, 0.5, 0.4532], ["N", 0.1667, 0.8333, 0.4532], ["N", 0.0, 0.0, 0.4532], ["N", 0.1667, 0.3333, 0.4532], ["N", 0.3333, 0.6667, 0.4532], ["N", 0.3333, 0.1667, 0.4532], ["N", 0.5, 0.5, 0.4532], ["N", 0.6667, 0.8333, 0.4532], ["N", 0.5, 0.0, 0.4532], ["N", 0.6667, 0.3333, 0.4532], ["N", 0.8333, 0.6667, 0.4532], ["N", 0.8333, 0.1667, 0.4532], ["Ga", 0.0, 0.5, 0.4175], ["Ga", 0.1667, 0.8333, 0.4175], ["Ga", 0.0, 0.0, 0.4175], ["Ga", 0.1667, 0.3333, 0.4175], ["Ga", 0.3333, 0.6667, 0.4175], ["Ga", 0.3333, 0.1667, 0.4175], ["Ga", 0.5, 0.5, 0.4175], ["Ga", 0.6667, 0.8333, 0.4175], ["Ga", 0.5, 0.0, 0.4175], ["Ga", 0.6667, 0.3333, 0.4175], ["Ga", 0.8333, 0.6667, 0.4175], ["Ga", 0.8333, 0.1667, 0.4175], ["N", 0.1667, 0.6667, 0.4058], ["N", 0.3333, 1.0, 0.4058], ["N", 0.1667, 0.1667, 0.4058], ["N", 0.3333, 0.5, 0.4058], ["N", 0.5, 0.8333, 0.4058], ["N", 0.5, 0.3333, 0.4058], ["N", 0.6667, 0.6667, 0.4058], ["N", 0.8333, 1.0, 0.4058], ["N", 0.6667, 0.1667, 0.4058], ["N", 0.8333, 0.5, 0.4058], ["N", 0.0, 0.8333, 0.4058], ["N", 1.0, 0.3333, 0.4058], ["Ga", 0.1667, 0.6667, 0.37], ["Ga", 0.3333, 1.0, 0.37], ["Ga", 0.1667, 0.1667, 0.37], ["Ga", 0.3333, 0.5, 0.37], ["Ga", 0.5, 0.8333, 0.37], ["Ga", 0.5, 0.3333, 0.37], ["Ga", 0.6667, 0.6667, 0.37], ["Ga", 0.8333, 1.0, 0.37], ["Ga", 0.6667, 0.1667, 0.37], ["Ga", 0.8333, 0.5, 0.37], ["Ga", 0.0, 0.8333, 0.37], ["Ga", 1.0, 0.3333, 0.37], ["N", 0.0, 0.5, 0.3584], ["N", 0.1667, 0.8333, 0.3584], ["N", 0.0, 0.0, 0.3584], ["N", 0.1667, 0.3333, 0.3584], ["N", 0.3333, 0.6667, 0.3584], ["N", 0.3333, 0.1667, 0.3584], ["N", 0.5, 0.5, 0.3584], ["N", 0.6667, 0.8333, 0.3584], ["N", 0.5, 0.0, 0.3584], ["N", 0.6667, 0.3333, 0.3584], ["N", 0.8333, 0.6667, 0.3584], ["N", 0.8333, 0.1667, 0.3584], ["Ga", 0.0, 0.5, 0.3226], ["Ga", 0.1667, 0.8333, 0.3226], ["Ga", 0.0, 0.0, 0.3226], ["Ga", 0.1667, 0.3333, 0.3226], ["Ga", 0.3333, 0.6667, 0.3226], ["Ga", 0.3333, 0.1667, 0.3226], ["Ga", 0.5, 0.5, 0.3226], ["Ga", 0.6667, 0.8333, 0.3226], ["Ga", 0.5, 0.0, 0.3226], ["Ga", 0.6667, 0.3333, 0.3226], ["Ga", 0.8333, 0.6667, 0.3226], ["Ga", 0.8333, 0.1667, 0.3226], ["N", 0.1667, 0.6667, 0.3109], ["N", 0.3333, 1.0, 0.3109], ["N", 0.1667, 0.1667, 0.3109], ["N", 0.3333, 0.5, 0.3109], ["N", 0.5, 0.8333, 0.3109], ["N", 0.5, 0.3333, 0.3109], ["N", 0.6667, 0.6667, 0.3109], ["N", 0.8333, 1.0, 0.3109], ["N", 0.6667, 0.1667, 0.3109], ["N", 0.8333, 0.5, 0.3109], ["N", 0.0, 0.8333, 0.3109], ["N", 1.0, 0.3333, 0.3109], ["H", 0.3333, 1.0, 0.2923], ["H", 0.1667, 0.1667, 0.2923], ["H", 0.3333, 0.5, 0.2923], ["H", 0.5, 0.8333, 0.2923], ["H", 0.6667, 0.6667, 0.2923], ["H", 0.6667, 0.1667, 0.2923], ["H", 0.8333, 0.5, 0.2923], ["H", 0.0, 0.8333, 0.2923], ["H", 1.0, 0.3333, 0.2923], ["Ga", 0.9983, 0.496, 0.9987], ["Ga", 0.173, 0.8249, 0.9961], ["Ga", 0.0044, 0.9987, 0.9994], ["Ga", 0.1587, 0.3336, 0.9999], ["Ga", 0.3427, 0.6671, 0.9982], ["Ga", 0.3337, 0.1647, 0.9994], ["Ga", 0.4985, 0.4888, 0.9964], ["Ga", 0.6766, 0.8324, 0.996], ["Ga", 0.4998, 0.0007, 0.0081], ["Ga", 0.6679, 0.3342, 0.0038], ["Ga", 0.8367, 0.6644, 0.0055], ["Ga", 0.8256, 0.1574, 0.9991], ["N", 0.1721, 0.6618, 0.0106], ["N", 0.3297, 0.9969, 0.0119], ["N", 0.1692, 0.1683, 0.0112], ["N", 0.3384, 0.4986, 0.0104], ["N", 0.5088, 0.8355, 0.0109], ["N", 0.4966, 0.3301, 0.0124], ["N", 0.6644, 0.6605, 0.0095], ["N", 0.835, 0.9949, 0.0112], ["N", 0.6669, 0.1662, 0.0138], ["N", 0.8367, 0.5001, 0.0135], ["N", 0.0072, 0.8302, 0.0109], ["N", 0.989, 0.3265, 0.0121], ["Ga", 0.1674, 0.666, 0.0462], ["Ga", 0.33, 0.9997, 0.0479], ["Ga", 0.167, 0.1676, 0.0469], ["Ga", 0.3341, 0.4995, 0.0464], ["Ga", 0.501, 0.8306, 0.0475], ["Ga", 0.4983, 0.3335, 0.0475], ["Ga", 0.6642, 0.6655, 0.0468], ["Ga", 0.8334, 0.9993, 0.0466], ["Ga", 0.6693, 0.1681, 0.049], ["Ga", 0.8352, 0.4997, 0.0487], ["Ga", 0.003, 0.8348, 0.0473], ["Ga", 0.9985, 0.3326, 0.0471], ["N", 0.0, 0.5, 0.0591], ["N", 0.1667, 0.8333, 0.0591], ["N", 0.0, 0.0, 0.0591], ["N", 0.1667, 0.3333, 0.0591], ["N", 0.3333, 0.6667, 0.0591], ["N", 0.3333, 0.1667, 0.0591], ["N", 0.5, 0.5, 0.0591], ["N", 0.6667, 0.8333, 0.0591], ["N", 0.5, 0.0, 0.0591], ["N", 0.6667, 0.3333, 0.0591], ["N", 0.8333, 0.6667, 0.0591], ["N", 0.8333, 0.1667, 0.0591], ["Ga", 0.0, 0.5, 0.0948], ["Ga", 0.1667, 0.8333, 0.0948], ["Ga", 0.0, 0.0, 0.0948], ["Ga", 0.1667, 0.3333, 0.0948], ["Ga", 0.3333, 0.6667, 0.0948], ["Ga", 0.3333, 0.1667, 0.0948], ["Ga", 0.5, 0.5, 0.0948], ["Ga", 0.6667, 0.8333, 0.0948], ["Ga", 0.5, 0.0, 0.0948], ["Ga", 0.6667, 0.3333, 0.0948], ["Ga", 0.8333, 0.6667, 0.0948], ["Ga", 0.8333, 0.1667, 0.0948], ["N", 0.1667, 0.6667, 0.1065], ["N", 0.3333, 1.0, 0.1065], ["N", 0.1667, 0.1667, 0.1065], ["N", 0.3333, 0.5, 0.1065], ["N", 0.5, 0.8333, 0.1065], ["N", 0.5, 0.3333, 0.1065], ["N", 0.6667, 0.6667, 0.1065], ["N", 0.8333, 1.0, 0.1065], ["N", 0.6667, 0.1667, 0.1065], ["N", 0.8333, 0.5, 0.1065], ["N", 0.0, 0.8333, 0.1065], ["N", 1.0, 0.3333, 0.1065], ["Ga", 0.1667, 0.6667, 0.1423], ["Ga", 0.3333, 1.0, 0.1423], ["Ga", 0.1667, 0.1667, 0.1423], ["Ga", 0.3333, 0.5, 0.1423], ["Ga", 0.5, 0.8333, 0.1423], ["Ga", 0.5, 0.3333, 0.1423], ["Ga", 0.6667, 0.6667, 0.1423], ["Ga", 0.8333, 1.0, 0.1423], ["Ga", 0.6667, 0.1667, 0.1423], ["Ga", 0.8333, 0.5, 0.1423], ["Ga", 0.0, 0.8333, 0.1423], ["Ga", 1.0, 0.3333, 0.1423], ["N", 0.0, 0.5, 0.154], ["N", 0.1667, 0.8333, 0.154], ["N", 0.0, 0.0, 0.154], ["N", 0.1667, 0.3333, 0.154], ["N", 0.3333, 0.6667, 0.154], ["N", 0.3333, 0.1667, 0.154], ["N", 0.5, 0.5, 0.154], ["N", 0.6667, 0.8333, 0.154], ["N", 0.5, 0.0, 0.154], ["N", 0.6667, 0.3333, 0.154], ["N", 0.8333, 0.6667, 0.154], ["N", 0.8333, 0.1667, 0.154], ["Ga", 0.0, 0.5, 0.1897], ["Ga", 0.1667, 0.8333, 0.1897], ["Ga", 0.0, 0.0, 0.1897], ["Ga", 0.1667, 0.3333, 0.1897], ["Ga", 0.3333, 0.6667, 0.1897], ["Ga", 0.3333, 0.1667, 0.1897], ["Ga", 0.5, 0.5, 0.1897], ["Ga", 0.6667, 0.8333, 0.1897], ["Ga", 0.5, 0.0, 0.1897], ["Ga", 0.6667, 0.3333, 0.1897], ["Ga", 0.8333, 0.6667, 0.1897], ["Ga", 0.8333, 0.1667, 0.1897], ["N", 0.1667, 0.6667, 0.2014], ["N", 0.3333, 1.0, 0.2014], ["N", 0.1667, 0.1667, 0.2014], ["N", 0.3333, 0.5, 0.2014], ["N", 0.5, 0.8333, 0.2014], ["N", 0.5, 0.3333, 0.2014], ["N", 0.6667, 0.6667, 0.2014], ["N", 0.8333, 1.0, 0.2014], ["N", 0.6667, 0.1667, 0.2014], ["N", 0.8333, 0.5, 0.2014], ["N", 0.0, 0.8333, 0.2014], ["N", 1.0, 0.3333, 0.2014], ["H", 0.3333, 1.0, 0.22], ["H", 0.1667, 0.1667, 0.22], ["H", 0.3333, 0.5, 0.22], ["H", 0.5, 0.8333, 0.22], ["H", 0.6667, 0.6667, 0.22], ["H", 0.6667, 0.1667, 0.22], ["H", 0.8333, 0.5, 0.22], ["H", 0.0, 0.8333, 0.22], ["H", 1.0, 0.3333, 0.22], ["Ca", 0.9982, 0.6579, 0.6818], ["O", 0.2056, 0.7281, 0.7127], ["O", 0.9369, 0.9995, 0.6389], ["Ca", 0.0641, 0.5215, 0.7352], ["O", 0.4657, 0.1624, 0.586], ["O", 0.2613, 0.2456, 0.6003], ["O", 0.9642, 0.2722, 0.6455], ["O", 0.0348, 0.9799, 0.5472], ["O", 0.0383, 0.3376, 0.7132], ["Ca", 0.6558, 0.6933, 0.572], ["Ca", 0.7099, 0.9499, 0.8288], ["O", 0.8566, 0.8166, 0.5916], ["Ca", 0.7258, 0.87, 0.7699], ["Ca", 0.6407, 0.6162, 0.8267], ["Ca", 0.1118, 0.8742, 0.7362], ["Ca", 0.9872, 0.0927, 0.7157], ["O", 0.6635, 0.0244, 0.8672], ["O", 0.7065, 0.2929, 0.5461], ["O", 0.1323, 0.4494, 0.5862], ["Al", 0.2908, 0.6933, 0.6881], ["Ca", 0.4237, 0.1586, 0.6243], ["Ca", 0.0756, 0.2674, 0.6114], ["Ca", 0.599, 0.0749, 0.5817], ["O", 0.01, 0.848, 0.6972], ["O", 0.8792, 0.2298, 0.9155], ["O", 0.7628, 0.1177, 0.9673], ["Ca", 0.8237, 0.8035, 0.6661], ["O", 0.6771, 0.8266, 0.9626], ["O", 0.5038, 0.9706, 0.5455], ["O", 0.5753, 0.2371, 0.9277], ["O", 0.9177, 0.68, 0.6449], ["O", 0.5114, 0.3892, 0.6365], ["O", 0.8186, 0.4424, 0.6026], ["Ca", 0.8158, 0.3203, 0.9476], ["O", 0.1503, 0.7596, 0.6037], ["Ca", 0.401, 0.9751, 0.7124], ["O", 0.4422, 0.1672, 0.6906], ["Ca", 0.6676, 0.1407, 0.9004], ["O", 0.1558, 0.0991, 0.7378], ["Ca", 0.9712, 0.745, 0.5632], ["Ca", 0.3252, 0.8389, 0.6347], ["O", 0.2133, 0.8377, 0.9639], ["O", 0.9902, 0.2249, 0.5389], ["O", 0.669, 0.0113, 0.7942], ["O", 0.7555, 0.6115, 0.5457], ["O", 0.5574, 0.8415, 0.5851], ["Ca", 0.0917, 0.2928, 0.9018], ["Ca", 0.1764, 0.5622, 0.9483], ["O", 0.7276, 0.6523, 0.7624], ["Ca", 0.5957, 0.0729, 0.6694], ["Ca", 0.8827, 0.0242, 0.5636], ["O", 0.7974, 0.0437, 0.6803], ["Ca", 0.2072, 0.0563, 0.6783], ["O", 0.3443, 0.9806, 0.7516], ["Ca", 0.156, 0.4064, 0.6682], ["O", 0.3595, 0.2698, 0.5438], ["O", 0.0297, 0.6824, 0.7614], ["Ca", 0.1699, 0.9856, 0.9438], ["Ca", 0.2573, 0.3021, 0.9463], ["O", 0.1065, 0.1303, 0.9211], ["O", 0.3328, 0.5614, 0.6921], ["O", 0.6071, 0.2754, 0.7673], ["Ca", 0.7824, 0.6886, 0.7222], ["Ca", 0.2622, 0.0707, 0.5665], ["O", 0.5307, 0.8334, 0.749], ["Ca", 0.5844, 0.3649, 0.5671], ["Ca", 0.5011, 0.632, 0.9381], ["O", 0.5833, 0.8727, 0.9121], ["Ca", 0.6005, 0.3307, 0.8056], ["Ca", 0.2935, 0.4128, 0.5664], ["Ca", 0.3138, 0.7495, 0.7583], ["Al", 0.6105, 0.8638, 0.8805], ["Ca", 0.0226, 0.5658, 0.6238], ["O", 0.2463, 0.9809, 0.6435], ["O", 0.6809, 0.8518, 0.5431], ["O", 0.6686, 0.3439, 0.9715], ["O", 0.663, 0.6081, 0.687], ["O", 0.8232, 0.4662, 0.721], ["O", 0.6575, 0.7262, 0.6375], ["Ca", 0.2671, 0.3984, 0.7236], ["Ca", 0.3369, 0.1814, 0.7612], ["O", 0.1957, 0.8514, 0.5487], ["O", 0.7372, 0.3082, 0.6652], ["O", 0.1348, 0.3577, 0.9681], ["O", 0.6329, 0.105, 0.7188], ["O", 0.4947, 0.4505, 0.9613], ["Ca", 0.728, 0.9155, 0.6162], ["Ca", 0.8296, 0.2761, 0.6999], ["Ca", 0.7728, 0.2569, 0.6267], ["O", 0.811, 0.8996, 0.7308], ["O", 0.7825, 0.8202, 0.8092], ["O", 0.2583, 0.5303, 0.7536], ["Al", 0.52, 0.8293, 0.5541], ["O", 0.2756, 0.4746, 0.9216], ["Ca", 0.9085, 0.7368, 0.7927], ["O", 0.8365, 0.1469, 0.5931], ["Ca", 0.5472, 0.9199, 0.9525], ["O", 0.9779, 0.5084, 0.9663], ["O", 0.3557, 0.1707, 0.9651], ["O", 0.3786, 0.6612, 0.5461], ["Al", 0.3907, 0.4007, 0.6159], ["O", 0.0154, 0.5557, 0.5459], ["O", 0.7839, 0.5328, 0.8095], ["Ca", 0.2065, 0.6726, 0.5699], ["Ca", 0.8914, 0.0497, 0.9425], ["Ca", 0.6339, 0.8935, 0.7122], ["O", 0.48, 0.4348, 0.8035], ["Ca", 0.4835, 0.5344, 0.7675], ["Ca", 0.7244, 0.5788, 0.62], ["Ca", 0.9124, 0.3602, 0.5682], ["O", 0.298, 0.4516, 0.6353], ["O", 0.0997, 0.1791, 0.6778], ["O", 0.0184, 0.9987, 0.9669], ["Al", 0.9447, 0.1199, 0.6605], ["Ca", 0.5857, 0.0601, 0.7619], ["Ca", 0.5842, 0.2985, 0.726], ["Ca", 0.5983, 0.3861, 0.6734], ["Al", 0.5255, 0.298, 0.9535], ["O", 0.443, 0.8527, 0.6815], ["Ca", 0.0419, 0.8795, 0.6219], ["Ca", 0.8002, 0.4957, 0.7639], ["O", 0.385, 0.6919, 0.9653], ["Ca", 0.4878, 0.5916, 0.6612], ["O", 0.5592, 0.0459, 0.6289], ["O", 0.4999, 0.4953, 0.5902], ["O", 0.4438, 0.376, 0.7394], ["O", 0.173, 0.6389, 0.6622], ["O", 0.6117, 0.7498, 0.8598]]}, "structure_after_r2scan": {"lattice_angstrom": [[9.567, 5.524, 0.0], [-9.567, 5.524, 0.0], [0.0, 0.0, 54.767]], "sites_fractional": [["Ga", 0.0012, 0.5148, 0.5137], ["Ga", 0.17, 0.8374, 0.5156], ["Ga", 0.0019, 0.9921, 0.5145], ["Ga", 0.1367, 0.3135, 0.5118], ["Ga", 0.3326, 0.6638, 0.5121], ["Ga", 0.3358, 0.1847, 0.513], ["Ga", 0.4969, 0.4956, 0.5073], ["Ga", 0.6683, 0.8387, 0.5099], ["Ga", 0.5, 0.0034, 0.5126], ["Ga", 0.6767, 0.3286, 0.5144], ["Ga", 0.8159, 0.6539, 0.514], ["Ga", 0.8497, 0.1767, 0.512], ["N", 0.1729, 0.6745, 0.5011], ["N", 0.334, 0.011, 0.5023], ["N", 0.1605, 0.1625, 0.5005], ["N", 0.322, 0.4875, 0.5023], ["N", 0.4968, 0.8326, 0.5], ["N", 0.5102, 0.3358, 0.5004], ["N", 0.6597, 0.667, 0.4996], ["N", 0.8404, 0.003, 0.5008], ["N", 0.6729, 0.1623, 0.5009], ["N", 0.8298, 0.4991, 0.5007], ["N", 0.9934, 0.8222, 0.5023], ["N", 0.9989, 0.3494, 0.4986], ["Ga", 0.1666, 0.6679, 0.4656], ["Ga", 0.3326, 0.0007, 0.4661], ["Ga", 0.1654, 0.1652, 0.465], ["Ga", 0.3301, 0.4984, 0.4649], ["Ga", 0.4992, 0.8337, 0.4648], ["Ga", 0.502, 0.3317, 0.4646], ["Ga", 0.668, 0.6678, 0.4641], ["Ga", 0.8357, 0.0014, 0.4652], ["Ga", 0.6678, 0.1661, 0.4654], ["Ga", 0.833, 0.4997, 0.4655], ["Ga", 0.9993, 0.8313, 0.4663], ["Ga", 0.9995, 0.336, 0.4641], ["N", 0.0, 0.5, 0.4532], ["N", 0.1667, 0.8333, 0.4532], ["N", 0.0, 0.0, 0.4532], ["N", 0.1667, 0.3333, 0.4532], ["N", 0.3333, 0.6667, 0.4532], ["N", 0.3333, 0.1667, 0.4532], ["N", 0.5, 0.5, 0.4532], ["N", 0.6667, 0.8333, 0.4532], ["N", 0.5, 0.0, 0.4532], ["N", 0.6667, 0.3333, 0.4532], ["N", 0.8333, 0.6667, 0.4532], ["N", 0.8333, 0.1667, 0.4532], ["Ga", 0.0, 0.5, 0.4175], ["Ga", 0.1667, 0.8333, 0.4175], ["Ga", 0.0, 0.0, 0.4175], ["Ga", 0.1667, 0.3333, 0.4175], ["Ga", 0.3333, 0.6667, 0.4175], ["Ga", 0.3333, 0.1667, 0.4175], ["Ga", 0.5, 0.5, 0.4175], ["Ga", 0.6667, 0.8333, 0.4175], ["Ga", 0.5, 0.0, 0.4175], ["Ga", 0.6667, 0.3333, 0.4175], ["Ga", 0.8333, 0.6667, 0.4175], ["Ga", 0.8333, 0.1667, 0.4175], ["N", 0.1667, 0.6667, 0.4058], ["N", 0.3333, 1.0, 0.4058], ["N", 0.1667, 0.1667, 0.4058], ["N", 0.3333, 0.5, 0.4058], ["N", 0.5, 0.8333, 0.4058], ["N", 0.5, 0.3333, 0.4058], ["N", 0.6667, 0.6667, 0.4058], ["N", 0.8333, 1.0, 0.4058], ["N", 0.6667, 0.1667, 0.4058], ["N", 0.8333, 0.5, 0.4058], ["N", 0.0, 0.8333, 0.4058], ["N", 1.0, 0.3333, 0.4058], ["Ga", 0.1667, 0.6667, 0.37], ["Ga", 0.3333, 1.0, 0.37], ["Ga", 0.1667, 0.1667, 0.37], ["Ga", 0.3333, 0.5, 0.37], ["Ga", 0.5, 0.8333, 0.37], ["Ga", 0.5, 0.3333, 0.37], ["Ga", 0.6667, 0.6667, 0.37], ["Ga", 0.8333, 1.0, 0.37], ["Ga", 0.6667, 0.1667, 0.37], ["Ga", 0.8333, 0.5, 0.37], ["Ga", 0.0, 0.8333, 0.37], ["Ga", 1.0, 0.3333, 0.37], ["N", 0.0, 0.5, 0.3584], ["N", 0.1667, 0.8333, 0.3584], ["N", 0.0, 0.0, 0.3584], ["N", 0.1667, 0.3333, 0.3584], ["N", 0.3333, 0.6667, 0.3584], ["N", 0.3333, 0.1667, 0.3584], ["N", 0.5, 0.5, 0.3584], ["N", 0.6667, 0.8333, 0.3584], ["N", 0.5, 0.0, 0.3584], ["N", 0.6667, 0.3333, 0.3584], ["N", 0.8333, 0.6667, 0.3584], ["N", 0.8333, 0.1667, 0.3584], ["Ga", 0.0, 0.5, 0.3226], ["Ga", 0.1667, 0.8333, 0.3226], ["Ga", 0.0, 0.0, 0.3226], ["Ga", 0.1667, 0.3333, 0.3226], ["Ga", 0.3333, 0.6667, 0.3226], ["Ga", 0.3333, 0.1667, 0.3226], ["Ga", 0.5, 0.5, 0.3226], ["Ga", 0.6667, 0.8333, 0.3226], ["Ga", 0.5, 0.0, 0.3226], ["Ga", 0.6667, 0.3333, 0.3226], ["Ga", 0.8333, 0.6667, 0.3226], ["Ga", 0.8333, 0.1667, 0.3226], ["N", 0.1667, 0.6667, 0.3109], ["N", 0.3333, 1.0, 0.3109], ["N", 0.1667, 0.1667, 0.3109], ["N", 0.3333, 0.5, 0.3109], ["N", 0.5, 0.8333, 0.3109], ["N", 0.5, 0.3333, 0.3109], ["N", 0.6667, 0.6667, 0.3109], ["N", 0.8333, 1.0, 0.3109], ["N", 0.6667, 0.1667, 0.3109], ["N", 0.8333, 0.5, 0.3109], ["N", 0.0, 0.8333, 0.3109], ["N", 1.0, 0.3333, 0.3109], ["H", 0.3333, 1.0, 0.2923], ["H", 0.1667, 0.1667, 0.2923], ["H", 0.3333, 0.5, 0.2923], ["H", 0.5, 0.8333, 0.2923], ["H", 0.6667, 0.6667, 0.2923], ["H", 0.6667, 0.1667, 0.2923], ["H", 0.8333, 0.5, 0.2923], ["H", 0.0, 0.8333, 0.2923], ["H", 1.0, 0.3333, 0.2923], ["Ga", 0.9981, 0.4982, 0.9987], ["Ga", 0.173, 0.8273, 0.996], ["Ga", 0.0035, 0.9999, 0.9992], ["Ga", 0.1588, 0.3359, 0.9997], ["Ga", 0.3421, 0.6684, 0.9983], ["Ga", 0.3343, 0.1673, 0.999], ["Ga", 0.4988, 0.4915, 0.9966], ["Ga", 0.6761, 0.8341, 0.9962], ["Ga", 0.5002, 0.0022, 0.0082], ["Ga", 0.667, 0.3345, 0.0038], ["Ga", 0.8369, 0.6659, 0.0052], ["Ga", 0.826, 0.1593, 0.9991], ["N", 0.1718, 0.6639, 0.0106], ["N", 0.3304, 0.9993, 0.0116], ["N", 0.1691, 0.1699, 0.0109], ["N", 0.3383, 0.5001, 0.0105], ["N", 0.5083, 0.8366, 0.0111], ["N", 0.4967, 0.3321, 0.0124], ["N", 0.6651, 0.6624, 0.0097], ["N", 0.835, 0.9968, 0.0112], ["N", 0.6675, 0.1675, 0.0138], ["N", 0.8357, 0.5009, 0.0133], ["N", 0.007, 0.8318, 0.0109], ["N", 0.9895, 0.3285, 0.012], ["Ga", 0.1674, 0.6663, 0.0462], ["Ga", 0.3298, 1.0, 0.0477], ["Ga", 0.167, 0.1679, 0.0466], ["Ga", 0.3341, 0.4996, 0.0463], ["Ga", 0.501, 0.8308, 0.0475], ["Ga", 0.4981, 0.3336, 0.0475], ["Ga", 0.6642, 0.6656, 0.0468], ["Ga", 0.8335, 0.9997, 0.0466], ["Ga", 0.6695, 0.1683, 0.0489], ["Ga", 0.835, 0.4999, 0.0485], ["Ga", 0.0029, 0.8349, 0.0472], ["Ga", 0.9985, 0.3328, 0.0471], ["N", 0.0, 0.5, 0.0591], ["N", 0.1667, 0.8333, 0.0591], ["N", 0.0, 0.0, 0.0591], ["N", 0.1667, 0.3333, 0.0591], ["N", 0.3333, 0.6667, 0.0591], ["N", 0.3333, 0.1667, 0.0591], ["N", 0.5, 0.5, 0.0591], ["N", 0.6667, 0.8333, 0.0591], ["N", 0.5, 0.0, 0.0591], ["N", 0.6667, 0.3333, 0.0591], ["N", 0.8333, 0.6667, 0.0591], ["N", 0.8333, 0.1667, 0.0591], ["Ga", 0.0, 0.5, 0.0948], ["Ga", 0.1667, 0.8333, 0.0948], ["Ga", 0.0, 0.0, 0.0948], ["Ga", 0.1667, 0.3333, 0.0948], ["Ga", 0.3333, 0.6667, 0.0948], ["Ga", 0.3333, 0.1667, 0.0948], ["Ga", 0.5, 0.5, 0.0948], ["Ga", 0.6667, 0.8333, 0.0948], ["Ga", 0.5, 0.0, 0.0948], ["Ga", 0.6667, 0.3333, 0.0948], ["Ga", 0.8333, 0.6667, 0.0948], ["Ga", 0.8333, 0.1667, 0.0948], ["N", 0.1667, 0.6667, 0.1065], ["N", 0.3333, 1.0, 0.1065], ["N", 0.1667, 0.1667, 0.1065], ["N", 0.3333, 0.5, 0.1065], ["N", 0.5, 0.8333, 0.1065], ["N", 0.5, 0.3333, 0.1065], ["N", 0.6667, 0.6667, 0.1065], ["N", 0.8333, 1.0, 0.1065], ["N", 0.6667, 0.1667, 0.1065], ["N", 0.8333, 0.5, 0.1065], ["N", 0.0, 0.8333, 0.1065], ["N", 1.0, 0.3333, 0.1065], ["Ga", 0.1667, 0.6667, 0.1423], ["Ga", 0.3333, 1.0, 0.1423], ["Ga", 0.1667, 0.1667, 0.1423], ["Ga", 0.3333, 0.5, 0.1423], ["Ga", 0.5, 0.8333, 0.1423], ["Ga", 0.5, 0.3333, 0.1423], ["Ga", 0.6667, 0.6667, 0.1423], ["Ga", 0.8333, 1.0, 0.1423], ["Ga", 0.6667, 0.1667, 0.1423], ["Ga", 0.8333, 0.5, 0.1423], ["Ga", 0.0, 0.8333, 0.1423], ["Ga", 1.0, 0.3333, 0.1423], ["N", 0.0, 0.5, 0.154], ["N", 0.1667, 0.8333, 0.154], ["N", 0.0, 0.0, 0.154], ["N", 0.1667, 0.3333, 0.154], ["N", 0.3333, 0.6667, 0.154], ["N", 0.3333, 0.1667, 0.154], ["N", 0.5, 0.5, 0.154], ["N", 0.6667, 0.8333, 0.154], ["N", 0.5, 0.0, 0.154], ["N", 0.6667, 0.3333, 0.154], ["N", 0.8333, 0.6667, 0.154], ["N", 0.8333, 0.1667, 0.154], ["Ga", 0.0, 0.5, 0.1897], ["Ga", 0.1667, 0.8333, 0.1897], ["Ga", 0.0, 0.0, 0.1897], ["Ga", 0.1667, 0.3333, 0.1897], ["Ga", 0.3333, 0.6667, 0.1897], ["Ga", 0.3333, 0.1667, 0.1897], ["Ga", 0.5, 0.5, 0.1897], ["Ga", 0.6667, 0.8333, 0.1897], ["Ga", 0.5, 0.0, 0.1897], ["Ga", 0.6667, 0.3333, 0.1897], ["Ga", 0.8333, 0.6667, 0.1897], ["Ga", 0.8333, 0.1667, 0.1897], ["N", 0.1667, 0.6667, 0.2014], ["N", 0.3333, 1.0, 0.2014], ["N", 0.1667, 0.1667, 0.2014], ["N", 0.3333, 0.5, 0.2014], ["N", 0.5, 0.8333, 0.2014], ["N", 0.5, 0.3333, 0.2014], ["N", 0.6667, 0.6667, 0.2014], ["N", 0.8333, 1.0, 0.2014], ["N", 0.6667, 0.1667, 0.2014], ["N", 0.8333, 0.5, 0.2014], ["N", 0.0, 0.8333, 0.2014], ["N", 1.0, 0.3333, 0.2014], ["H", 0.3333, 1.0, 0.22], ["H", 0.1667, 0.1667, 0.22], ["H", 0.3333, 0.5, 0.22], ["H", 0.5, 0.8333, 0.22], ["H", 0.6667, 0.6667, 0.22], ["H", 0.6667, 0.1667, 0.22], ["H", 0.8333, 0.5, 0.22], ["H", 0.0, 0.8333, 0.22], ["H", 1.0, 0.3333, 0.22], ["Ca", 0.9098, 0.5973, 0.6832], ["O", 0.1586, 0.712, 0.7173], ["O", 0.8909, 0.9856, 0.6428], ["Ca", 0.0158, 0.5015, 0.7412], ["O", 0.4376, 0.1542, 0.5862], ["O", 0.23, 0.2437, 0.6003], ["O", 0.9258, 0.2626, 0.646], ["O", 0.0155, 0.9753, 0.5477], ["O", 0.9928, 0.315, 0.7202], ["Ca", 0.6327, 0.6873, 0.5715], ["Ca", 0.6756, 0.9503, 0.8308], ["O", 0.8276, 0.819, 0.5925], ["Ca", 0.6799, 0.8611, 0.7727], ["Ca", 0.596, 0.6151, 0.8302], ["Ca", 0.0465, 0.8228, 0.7352], ["Ca", 0.9544, 0.0835, 0.7171], ["O", 0.6287, 0.0218, 0.8704], ["O", 0.6896, 0.2963, 0.5465], ["O", 0.1089, 0.4476, 0.5872], ["Al", 0.2366, 0.6894, 0.6905], ["Ca", 0.3777, 0.1496, 0.6239], ["Ca", 0.0432, 0.2643, 0.6125], ["Ca", 0.5724, 0.0672, 0.5839], ["O", 0.9169, 0.7806, 0.7006], ["O", 0.8783, 0.2432, 0.9143], ["O", 0.7659, 0.1226, 0.9671], ["Ca", 0.7819, 0.7844, 0.6681], ["O", 0.6749, 0.8294, 0.9629], ["O", 0.4956, 0.9753, 0.5456], ["O", 0.5781, 0.2618, 0.926], ["O", 0.8714, 0.6666, 0.6455], ["O", 0.4779, 0.3788, 0.6355], ["O", 0.7829, 0.4346, 0.603], ["Ca", 0.8165, 0.3243, 0.9477], ["O", 0.1071, 0.7591, 0.6031], ["Ca", 0.3416, 0.9751, 0.7155], ["O", 0.4141, 0.1721, 0.6904], ["Ca", 0.6741, 0.1818, 0.8978], ["O", 0.1459, 0.0539, 0.7249], ["Ca", 0.9573, 0.7474, 0.5654], ["Ca", 0.2861, 0.8428, 0.6406], ["O", 0.2118, 0.8433, 0.9638], ["O", 0.9837, 0.2253, 0.5394], ["O", 0.6338, 0.01, 0.7964], ["O", 0.7467, 0.616, 0.5458], ["O", 0.5338, 0.838, 0.5854], ["Ca", 0.0909, 0.3014, 0.9014], ["Ca", 0.1753, 0.5673, 0.9482], ["O", 0.676, 0.6385, 0.765], ["Ca", 0.5528, 0.0785, 0.6733], ["Ca", 0.8638, 0.0215, 0.5648], ["O", 0.7586, 0.0494, 0.6839], ["Ca", 0.1806, 0.0709, 0.6813], ["O", 0.2955, 0.9594, 0.7559], ["Ca", 0.1171, 0.405, 0.6676], ["O", 0.3447, 0.2671, 0.5435], ["O", 0.9777, 0.657, 0.7658], ["Ca", 0.1687, 0.9918, 0.9438], ["Ca", 0.2584, 0.31, 0.9458], ["O", 0.1037, 0.1377, 0.9212], ["O", 0.2887, 0.5638, 0.6926], ["O", 0.5388, 0.2618, 0.7695], ["Ca", 0.7187, 0.6766, 0.7241], ["Ca", 0.2397, 0.0646, 0.5661], ["O", 0.4887, 0.8278, 0.7519], ["Ca", 0.5633, 0.3581, 0.5687], ["Ca", 0.5002, 0.6395, 0.9376], ["O", 0.5622, 0.8524, 0.9147], ["Ca", 0.5325, 0.3223, 0.808], ["Ca", 0.2618, 0.4001, 0.567], ["Ca", 0.27, 0.7409, 0.7607], ["Al", 0.581, 0.8615, 0.8832], ["Ca", 0.9848, 0.569, 0.6248], ["O", 0.2036, 0.9817, 0.6456], ["O", 0.666, 0.8517, 0.5434], ["O", 0.662, 0.3334, 0.9714], ["O", 0.605, 0.5878, 0.6884], ["O", 0.7777, 0.4487, 0.7252], ["O", 0.6177, 0.7147, 0.6384], ["Ca", 0.2325, 0.4124, 0.724], ["Ca", 0.2785, 0.1523, 0.7582], ["O", 0.1816, 0.8488, 0.5488], ["O", 0.7217, 0.3259, 0.6694], ["O", 0.135, 0.3624, 0.968], ["O", 0.5772, 0.0983, 0.7216], ["O", 0.4974, 0.4569, 0.9615], ["Ca", 0.6978, 0.9057, 0.6172], ["Ca", 0.7876, 0.263, 0.7052], ["Ca", 0.7364, 0.2557, 0.6296], ["O", 0.7724, 0.902, 0.734], ["O", 0.7445, 0.8168, 0.8117], ["O", 0.22, 0.5222, 0.7568], ["Al", 0.5046, 0.8304, 0.5542], ["O", 0.2723, 0.4797, 0.9214], ["Ca", 0.8564, 0.7175, 0.7954], ["O", 0.8091, 0.1433, 0.5938], ["Ca", 0.5431, 0.9214, 0.9529], ["O", 0.9765, 0.5124, 0.9665], ["O", 0.3547, 0.1767, 0.9645], ["O", 0.364, 0.662, 0.5462], ["Al", 0.3598, 0.3994, 0.6161], ["O", 0.0054, 0.5519, 0.5462], ["O", 0.7256, 0.5157, 0.8126], ["Ca", 0.1908, 0.6714, 0.5716], ["Ca", 0.8896, 0.0524, 0.9424], ["Ca", 0.5923, 0.8996, 0.7159], ["O", 0.4269, 0.4397, 0.8085], ["Ca", 0.4257, 0.5184, 0.7709], ["Ca", 0.6846, 0.5709, 0.6203], ["Ca", 0.8885, 0.3603, 0.5696], ["O", 0.265, 0.445, 0.6363], ["O", 0.0589, 0.1799, 0.6797], ["O", 0.0131, 0.9969, 0.9667], ["Al", 0.9012, 0.1135, 0.6628], ["Ca", 0.5356, 0.053, 0.7653], ["Ca", 0.5382, 0.2988, 0.727], ["Ca", 0.557, 0.3798, 0.6728], ["Al", 0.5256, 0.307, 0.9532], ["O", 0.3809, 0.8553, 0.6828], ["Ca", 0.0012, 0.8755, 0.6243], ["Ca", 0.7445, 0.4783, 0.7669], ["O", 0.3815, 0.694, 0.9655], ["Ca", 0.4458, 0.5918, 0.6624], ["O", 0.5203, 0.0503, 0.6322], ["O", 0.4714, 0.4916, 0.5903], ["O", 0.3837, 0.3616, 0.7412], ["O", 0.1183, 0.6282, 0.6647], ["O", 0.5785, 0.7505, 0.8616]]}, "definitions": "The barrier for holes is the channel's valence edge less the insulator's, and that for electrons is the insulator's conduction edge less the channel's. By our own rule, the glass's valence edge passes over one filled level for every 20 anions, which in oxides usually puts it 0.2 to 0.7 eV under the highest, and with nitrogen can put it further. Its conduction edge passes over up to as many empty levels that are spread over fewer than ten atoms.", "run_times": ["r²SCAN and HSE06 on the channel's crystal (4 atoms): 11 s on 16 vCPUs (Intel Xeon).", "melt, quench and vibrations of the glass with PET-MAD, 6 runs (113 atoms): 914 to 3,038 s each on 4 vCPUs (AMD EPYC, Intel Xeon).", "r²SCAN relaxation of the glass in the DFT code, 6 runs (113 atoms): 83 to 1,224 s each on 16 vCPUs (AMD EPYC, Intel Xeon).", "levels of the glass in the DFT code, once with HSE06 and twice with dielectric-dependent PBE0, 6 runs (113 atoms): 298 to 519 s each on 16 vCPUs (AMD EPYC, Intel Xeon).", "melt and quench of the insulator on the channel with PET-MAD, 10 runs (296 atoms): 811 to 6,843 s each on 16 vCPUs (AMD EPYC, Intel Xeon).", "r²SCAN relaxation of the stack in the DFT code, 10 runs (386 atoms): 426 to 1,309 s each on 16 vCPUs (AMD EPYC, Intel Xeon)."]}